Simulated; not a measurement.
{"material": "V₂B₃ on β-Ga₂O₃(010)", "family": "contacts to zinc oxide and gallium oxide", "design": {"semiconductor": "beta-Ga2O3", "face": "(010)", "contact": "V2B3"}, "name": "V₂B₃ on β-Ga₂O₃(010)", "semiconductor": "beta-Ga2O3", "semiconductor_face": "(010)", "contact": "V2B3", "contact_structure": "relaxed from COD 1510956", "contact_space_group": "Cmcm", "spin": "none, so any magnetic order is left out", "terminating_element": null, "segregated_element": null, "method": "Periodic cells of alternating semiconductor and contact, each with two interfaces and its own orientation of the contact, which takes the strain. The learned potential PET-MAD chose each cell's endings and arrangement. The DFT code then relaxed all but the semiconductor's middle in r²SCAN (PAW, 480 eV). A barrier joins r²SCAN's Fermi level to the bulk's HSE06 band edges through the electrostatic potential in that middle. It and the interface energy are means of the cell's two interfaces. The interface energy is against the bulk semiconductor and the strained contact, whose strain energy is the learned potential's, at the chemical potentials given, which are in the middle of any range that is left free, and against the pure element for any added atoms. That with no reservoir has each cell at the potentials that favour it least, of those that the two crystals allow. A relaxation has settled once its forces are under 0.12 eV/Å and the next step promises under 0.03 eV, or once they are under 0.35 eV/Å and two steps have gained under 0.03 eV.", "check_against_measurements": {"summary": "This method failed its comparison with measurements on such contacts. Against published electron barriers of 28 contacts on ZnO and β-Ga₂O₃, it was 0.57 eV off (root mean square), and 0.28 eV too low on average. The difference between two contacts was 0.75 eV off, which is worse than the 0.25 eV of predicting none, as it makes barriers vary with the metal far more than measured ones do. Compounds and interface energies are unchecked. That comparison came before the search was made to favour stoichiometric faces, and a rerun of most of its cases was still worse than predicting none. The calculated gaps of ZnO and β-Ga₂O₃ are only 2.50 and 4.19 eV, against a measured 3.35 (as quoted in Allen's thesis, University of Canterbury, 2008) and 4.88 (as quoted by Mock et al., Physical Review B 96, 245205, 2017), so hole barriers are probably too low. So these values are this method's, and aren't known to be a real contact's.", "properties": {}}, "notes": ["every interface is clean and at 0 K; the search lets the outer 3 to 4 Å of each crystal mix, which for a reactive metal can take up most or all of the contact, as that may be only 11 Å thick", "the search is short and can miss the lowest arrangement, and the barriers have no image lowering or band bending", "the k-mesh is shifted to leave out the zone's centre, so states at a band's very edge aren't sampled; a negative barrier means that the Fermi level lies in the band, and its size is rough", "in choosing the cells, any more or less O than a stoichiometric face has was priced at whichever end of the semiconductor's range of chemical potentials favours it least"], "caution": "Some of these results are doubtful; see the notes after them.", "electron_barrier_eV": 0.43, "hole_barrier_eV": 3.75, "hse06_band_gap_eV": 4.19, "interface_energy_J_per_m2": 2.3, "interface_energy_with_no_reservoir_J_per_m2": 2.95, "values_are": "means over the cells", "cells_without_a_result": 0, "barrier_standard_error_eV": 0.19, "barrier_standard_error_is": "from the 0.27 eV by which such a contact's cells usually scatter", "chemical_potentials_against_the_elements_eV": {"Ga": -2.61, "O": -1.74, "V": -1.06, "B": -0.71}, "cells": [{"contact_face": "(010)", "contact_strains_percent": [-1.5, -2.2], "area_angstrom2": 69.1, "formula": "B64Ga60O90V48", "electron_barrier_eV": 0.41, "hole_barrier_eV": 3.78, "interface_energy_J_per_m2": 2.27, "k_mesh": [6, 2, 1], "largest_force_eV_per_angstrom": 0.02, "relaxation_settled": true, "thickest_mixed_layer_angstrom": 0.0, "contact_atoms": 112, "contact_atoms_over_3.6_angstrom_from_the_semiconductors": 76, "structure_from_the_learned_potential": {"lattice_angstrom": [[5.808, 0.0, 0.0], [2.884, 11.902, 0.0], [1.456, 1.49, 36.747]], "species": ["V", "V", "V", "V", "V", "V", "V", "V", "B", "B", "B", "B", "B", "B", "B", "B", "B", "B", "B", "B", "B", "B", "B", "B", "V", "V", "V", "V", "V", "V", "V", "V", "O", "O", "Ga", "Ga", "O", "O", "O", "O", "Ga", "Ga", "Ga", "O", "Ga", "Ga", "O", "Ga", "O", "O", "O", "O", "O", "O", "O", "O", "O", "O", "Ga", "Ga", "Ga", "Ga", "Ga", "Ga", "Ga", "Ga", "O", "O", "O", "O", "O", "O", "Ga", "Ga", "Ga", "Ga", "O", "O", "O", "O", "O", "O", "Ga", "Ga", "Ga", "Ga", "O", "O", "O", "O", "O", "O", "Ga", "Ga", "Ga", "Ga", "O", "O", "O", "O", "O", "O", "Ga", "Ga", "Ga", "Ga", "O", "O", "O", "O", "O", "O", "Ga", "Ga", "Ga", "Ga", "O", "O", "O", "O", "O", "O", "Ga", "Ga", "Ga", "Ga", "O", "O", "O", "O", "O", "O", "Ga", "Ga", "Ga", "Ga", "O", "O", "O", "O", "O", "O", "Ga", "Ga", "Ga", "Ga", "O", "O", "O", "O", "O", "O", "Ga", "Ga", "Ga", "Ga", "O", "O", "O", "O", "O", "O", "O", "O", "O", "O", "Ga", "Ga", "O", "O", "Ga", "Ga", "Ga", "Ga", "O", "O", "O", "O", "Ga", "Ga", "O", "O", "V", "V", "V", "V", "V", "V", "V", "V", "B", "B", "B", "B", "B", "B", "B", "B", "B", "B", "B", "B", "B", "B", "B", "B", "V", "V", "V", "V", "V", "V", "V", "V", "B", "B", "B", "B", "B", "B", "B", "B", "B", "B", "B", "B", "B", "B", "B", "B", "V", "V", "V", "V", "V", "V", "V", "V", "V", "V", "V", "V", "V", "V", "V", "V", "B", "B", "B", "B", "B", "B", "B", "B", "B", "B", "B", "B", "B", "B", "B", "B"], "cartesian_positions_angstrom": [[2.878, 5.955, -15.096], [5.794, 5.948, -15.096], [5.791, 8.932, -15.058], [2.882, 2.968, -15.055], [5.796, 2.966, -15.051], [2.876, 8.934, -15.054], [2.895, -0.003, -15.028], [5.799, -0.003, -15.026], [4.337, 4.44, -14.242], [4.334, 7.462, -14.244], [1.431, 4.465, -14.217], [7.241, 7.435, -14.218], [1.435, 1.494, -14.145], [7.237, 10.402, -14.148], [4.331, 10.401, -14.137], [4.341, 1.496, -14.135], [2.895, 4.487, -13.344], [5.778, 7.417, -13.346], [5.775, 4.461, -13.336], [2.896, 7.441, -13.337], [2.89, 1.51, -13.212], [5.783, 10.389, -13.214], [2.884, 10.388, -13.214], [5.788, 1.513, -13.211], [4.337, 5.952, -12.779], [7.226, 8.822, -12.541], [1.449, 3.083, -12.539], [4.332, 11.898, -12.51], [4.344, -0.003, -12.509], [7.241, 5.947, -12.509], [4.296, 3.078, -12.436], [4.379, 8.822, -12.436], [1.464, 4.319, -10.93], [7.207, 7.599, -10.912], [3.159, 6.822, -10.76], [5.51, 5.082, -10.758], [4.347, 11.71, -10.654], [4.326, 0.193, -10.652], [4.403, 8.338, -10.642], [4.276, 3.562, -10.639], [7.362, 10.168, -10.482], [1.323, 1.734, -10.483], [5.776, 7.832, -9.15], [5.994, 9.818, -9.123], [2.92, 4.067, -9.138], [4.368, 10.718, -9.108], [2.693, 2.084, -9.119], [4.318, 1.182, -9.106], [2.927, 5.971, -9.122], [5.759, 5.928, -9.12], [2.722, 9.963, -9.043], [5.964, 1.94, -9.043], [4.52, 7.959, -7.643], [4.285, 0.075, -7.621], [4.407, 11.826, -7.622], [4.173, 3.942, -7.637], [7.134, 8.003, -7.652], [1.556, 3.896, -7.65], [2.924, 7.045, -7.62], [5.768, 4.857, -7.62], [7.33, 10.028, -7.528], [1.358, 1.872, -7.528], [4.35, 10.823, -6.067], [4.339, 1.078, -6.067], [2.986, 4.08, -6.067], [5.704, 7.821, -6.07], [2.744, 9.935, -6.07], [5.946, 1.966, -6.07], [5.936, 9.832, -6.098], [2.754, 2.069, -6.097], [2.862, 6.009, -6.103], [5.835, 5.893, -6.103], [5.802, 4.873, -4.557], [2.89, 7.029, -4.557], [7.328, 10.013, -4.557], [1.364, 1.888, -4.557], [4.192, 3.996, -4.557], [4.5, 7.906, -4.557], [1.58, 3.888, -4.557], [7.111, 8.013, -4.557], [4.309, 0.045, -4.557], [4.382, 11.857, -4.557], [4.339, 10.824, -3.038], [4.352, 1.078, -3.038], [2.982, 4.062, -3.038], [5.709, 7.839, -3.038], [2.729, 9.947, -3.038], [5.962, 1.955, -3.038], [5.926, 9.839, -3.038], [2.766, 2.062, -3.038], [2.847, 5.996, -3.038], [5.844, 5.906, -3.038], [5.802, 4.873, -1.519], [2.89, 7.029, -1.519], [7.328, 10.013, -1.519], [1.364, 1.888, -1.519], [4.192, 3.996, -1.519], [4.5, 7.906, -1.519], [1.58, 3.888, -1.519], [7.111, 8.013, -1.519], [4.309, 0.045, -1.519], [4.382, 11.857, -1.519], [4.339, 10.824, 0.0], [4.352, 1.078, 0.0], [2.982, 4.062, 0.0], [5.709, 7.839, 0.0], [2.729, 9.947, 0.0], [5.962, 1.955, 0.0], [5.926, 9.839, 0.0], [2.766, 2.062, 0.0], [2.847, 5.996, 0.0], [5.844, 5.906, 0.0], [5.802, 4.873, 1.519], [2.89, 7.029, 1.519], [7.328, 10.013, 1.519], [1.364, 1.888, 1.519], [4.192, 3.996, 1.519], [4.5, 7.906, 1.519], [1.58, 3.888, 1.519], [7.111, 8.013, 1.519], [4.309, 0.045, 1.519], [4.382, 11.857, 1.519], [4.339, 10.824, 3.038], [4.352, 1.078, 3.038], [2.982, 4.062, 3.038], [5.709, 7.839, 3.038], [2.729, 9.947, 3.038], [5.962, 1.955, 3.038], [5.926, 9.839, 3.038], [2.766, 2.062, 3.038], [2.847, 5.996, 3.038], [5.844, 5.906, 3.038], [5.802, 4.873, 4.557], [2.89, 7.029, 4.557], [7.328, 10.013, 4.557], [1.364, 1.888, 4.557], [4.192, 3.996, 4.557], [4.5, 7.906, 4.557], [1.58, 3.888, 4.557], [7.111, 8.013, 4.557], [4.309, 0.045, 4.557], [4.382, 11.857, 4.557], [4.351, 10.823, 6.066], [4.34, 1.078, 6.067], [2.987, 4.082, 6.069], [5.704, 7.821, 6.07], [2.744, 9.936, 6.071], [5.946, 1.966, 6.069], [5.937, 9.831, 6.098], [2.755, 2.07, 6.098], [2.863, 6.01, 6.104], [5.837, 5.894, 6.102], [1.359, 1.874, 7.527], [7.332, 10.029, 7.53], [2.924, 7.046, 7.621], [5.77, 4.858, 7.619], [1.558, 3.897, 7.651], [7.136, 8.006, 7.655], [4.521, 7.96, 7.641], [4.174, 3.944, 7.638], [4.408, 11.826, 7.621], [4.287, 0.077, 7.622], [5.966, 1.942, 9.04], [2.726, 9.962, 9.045], [5.76, 5.929, 9.121], [2.929, 5.974, 9.123], [4.372, 10.72, 9.106], [4.319, 1.186, 9.106], [5.998, 9.82, 9.121], [2.693, 2.086, 9.118], [5.774, 7.833, 9.149], [2.923, 4.07, 9.143], [1.325, 1.733, 10.479], [7.367, 10.173, 10.482], [4.41, 8.339, 10.637], [4.277, 3.564, 10.634], [4.332, 0.199, 10.654], [4.357, 11.708, 10.654], [5.517, 5.077, 10.754], [3.166, 6.828, 10.756], [1.474, 4.319, 10.926], [7.21, 7.594, 10.917], [4.299, 3.076, 12.436], [4.382, 8.826, 12.435], [1.437, 5.947, 12.508], [7.23, 11.903, 12.511], [4.337, 11.901, 12.512], [7.231, 8.821, 12.536], [1.453, 3.081, 12.537], [4.343, 5.95, 12.775], [5.793, 1.514, 13.213], [2.889, 10.389, 13.212], [5.788, 10.39, 13.212], [2.895, 1.51, 13.214], [5.781, 4.458, 13.337], [2.901, 7.441, 13.334], [2.9, 4.485, 13.344], [5.783, 7.415, 13.344], [4.345, 1.499, 14.138], [4.336, 10.404, 14.136], [7.242, 10.406, 14.145], [1.44, 1.496, 14.148], [1.436, 4.465, 14.217], [7.246, 7.434, 14.215], [4.342, 4.439, 14.241], [4.34, 7.462, 14.24], [2.879, 11.904, 15.027], [5.783, 11.904, 15.029], [5.801, 2.967, 15.053], [2.881, 8.936, 15.05], [2.888, 2.969, 15.057], [5.795, 8.934, 15.054], [5.8, 5.947, 15.094], [2.883, 5.952, 15.095], [1.443, 1.482, 15.909], [4.347, 1.484, 15.907], [4.343, 4.446, 15.96], [4.339, 7.451, 15.958], [4.334, 10.422, 15.904], [1.439, 4.449, 15.95], [7.243, 7.448, 15.946], [7.238, 10.424, 15.905], [2.896, 1.484, 16.853], [5.8, 1.484, 16.854], [5.797, 4.451, 16.888], [5.793, 7.448, 16.884], [5.786, 10.425, 16.848], [2.89, 4.451, 16.889], [2.886, 7.449, 16.885], [2.883, 10.425, 16.849], [1.442, 2.96, 17.561], [4.346, 2.96, 17.563], [4.342, 5.948, 17.559], [4.338, 8.944, 17.549], [4.332, 11.906, 17.546], [1.438, 5.948, 17.557], [7.242, 8.943, 17.546], [7.236, 11.907, 17.547], [2.897, 1.485, 19.2], [5.802, 1.486, 19.2], [5.796, 4.448, 19.197], [5.791, 7.444, 19.186], [5.787, 10.432, 19.183], [2.891, 4.448, 19.2], [2.888, 7.444, 19.188], [2.883, 10.431, 19.186], [1.442, 2.967, 19.898], [4.346, 2.967, 19.899], [4.34, 5.943, 19.861], [4.336, 8.941, 19.858], [4.333, 11.908, 19.893], [1.439, 5.943, 19.86], [7.243, 8.94, 19.857], [7.236, 11.908, 19.894], [2.894, 2.966, 20.842], [5.798, 2.969, 20.844], [5.793, 5.939, 20.788], [5.79, 8.945, 20.785], [5.785, 11.906, 20.84], [2.89, 5.942, 20.798], [2.885, 8.941, 20.796], [2.881, 11.908, 20.838]]}, "structure_relaxed_in_r2scan": {"lattice_angstrom": [[5.808, 0.0, 0.0], [2.884, 11.902, 0.0], [1.448, 1.49, 36.711]], "species": ["V", "V", "V", "V", "V", "V", "V", "V", "B", "B", "B", "B", "B", "B", "B", "B", "B", "B", "B", "B", "B", "B", "B", "B", "V", "V", "V", "V", "V", "V", "V", "V", "O", "O", "Ga", "Ga", "O", "O", "O", "O", "Ga", "Ga", "Ga", "O", "Ga", "Ga", "O", "Ga", "O", "O", "O", "O", "O", "O", "O", "O", "O", "O", "Ga", "Ga", "Ga", "Ga", "Ga", "Ga", "Ga", "Ga", "O", "O", "O", "O", "O", "O", "Ga", "Ga", "Ga", "Ga", "O", "O", "O", "O", "O", "O", "Ga", "Ga", "Ga", "Ga", "O", "O", "O", "O", "O", "O", "Ga", "Ga", "Ga", "Ga", "O", "O", "O", "O", "O", "O", "Ga", "Ga", "Ga", "Ga", "O", "O", "O", "O", "O", "O", "Ga", "Ga", "Ga", "Ga", "O", "O", "O", "O", "O", "O", "Ga", "Ga", "Ga", "Ga", "O", "O", "O", "O", "O", "O", "Ga", "Ga", "Ga", "Ga", "O", "O", "O", "O", "O", "O", "Ga", "Ga", "Ga", "Ga", "O", "O", "O", "O", "O", "O", "Ga", "Ga", "Ga", "Ga", "O", "O", "O", "O", "O", "O", "O", "O", "O", "O", "Ga", "Ga", "O", "O", "Ga", "Ga", "Ga", "Ga", "O", "O", "O", "O", "Ga", "Ga", "O", "O", "V", "V", "V", "V", "V", "V", "V", "V", "B", "B", "B", "B", "B", "B", "B", "B", "B", "B", "B", "B", "B", "B", "B", "B", "V", "V", "V", "V", "V", "V", "V", "V", "B", "B", "B", "B", "B", "B", "B", "B", "B", "B", "B", "B", "B", "B", "B", "B", "V", "V", "V", "V", "V", "V", "V", "V", "V", "V", "V", "V", "V", "V", "V", "V", "B", "B", "B", "B", "B", "B", "B", "B", "B", "B", "B", "B", "B", "B", "B", "B"], "cartesian_positions_angstrom": [[2.886, 5.955, -15.084], [5.802, 5.948, -15.083], [5.794, 8.934, -15.047], [2.894, 2.967, -15.04], [5.806, 2.963, -15.042], [2.882, 8.937, -15.047], [2.903, -0.003, -15.036], [5.806, -0.002, -15.034], [4.35, 4.452, -14.212], [4.338, 7.451, -14.217], [1.44, 4.465, -14.206], [7.248, 7.438, -14.209], [1.444, 1.494, -14.133], [7.244, 10.404, -14.137], [4.338, 10.407, -14.134], [4.349, 1.491, -14.131], [2.904, 4.486, -13.338], [5.784, 7.419, -13.342], [5.79, 4.462, -13.312], [2.898, 7.441, -13.316], [2.897, 1.514, -13.231], [5.79, 10.384, -13.236], [2.889, 10.384, -13.231], [5.799, 1.515, -13.228], [4.343, 5.953, -12.718], [7.23, 8.814, -12.524], [1.457, 3.088, -12.522], [4.34, 11.889, -12.532], [4.348, 0.006, -12.532], [7.248, 5.952, -12.511], [4.312, 3.065, -12.428], [4.378, 8.832, -12.429], [1.479, 4.273, -10.849], [7.21, 7.628, -10.853], [3.166, 6.801, -10.731], [5.523, 5.101, -10.731], [4.359, 11.707, -10.631], [4.33, 0.195, -10.631], [4.427, 8.345, -10.63], [4.262, 3.559, -10.631], [7.369, 10.196, -10.483], [1.32, 1.706, -10.484], [5.806, 7.834, -9.193], [6.007, 9.818, -9.097], [2.881, 4.069, -9.194], [4.374, 10.706, -9.11], [2.681, 2.084, -9.096], [4.314, 1.196, -9.11], [2.906, 5.962, -9.081], [5.781, 5.941, -9.082], [2.727, 9.951, -9.031], [5.961, 1.951, -9.032], [4.53, 7.956, -7.64], [4.29, 0.078, -7.619], [4.4, 11.823, -7.618], [4.159, 3.946, -7.64], [7.138, 8.008, -7.611], [1.551, 3.894, -7.613], [2.931, 7.048, -7.61], [5.758, 4.854, -7.611], [7.334, 10.027, -7.536], [1.356, 1.874, -7.537], [4.351, 10.827, -6.077], [4.339, 1.074, -6.078], [2.982, 4.077, -6.099], [5.708, 7.824, -6.099], [2.741, 9.953, -6.054], [5.95, 1.948, -6.055], [5.938, 9.84, -6.072], [2.752, 2.061, -6.073], [2.864, 6.006, -6.086], [5.826, 5.895, -6.086], [5.802, 4.873, -4.557], [2.89, 7.029, -4.557], [7.328, 10.013, -4.557], [1.364, 1.888, -4.557], [4.192, 3.996, -4.557], [4.5, 7.906, -4.557], [1.58, 3.888, -4.557], [7.111, 8.013, -4.557], [4.309, 0.045, -4.557], [4.382, 11.857, -4.557], [4.339, 10.824, -3.038], [4.352, 1.078, -3.038], [2.982, 4.062, -3.038], [5.709, 7.839, -3.038], [2.729, 9.947, -3.038], [5.962, 1.955, -3.038], [5.926, 9.839, -3.038], [2.766, 2.062, -3.038], [2.847, 5.996, -3.038], [5.844, 5.906, -3.038], [5.802, 4.873, -1.519], [2.89, 7.029, -1.519], [7.328, 10.013, -1.519], [1.364, 1.888, -1.519], [4.192, 3.996, -1.519], [4.5, 7.906, -1.519], [1.58, 3.888, -1.519], [7.111, 8.013, -1.519], [4.309, 0.045, -1.519], [4.382, 11.857, -1.519], [4.339, 10.824, 0.0], [4.352, 1.078, 0.0], [2.982, 4.062, 0.0], [5.709, 7.839, 0.0], [2.729, 9.947, 0.0], [5.962, 1.955, 0.0], [5.926, 9.839, 0.0], [2.766, 2.062, 0.0], [2.847, 5.996, 0.0], [5.844, 5.906, 0.0], [5.802, 4.873, 1.519], [2.89, 7.029, 1.519], [7.328, 10.013, 1.519], [1.364, 1.888, 1.519], [4.192, 3.996, 1.519], [4.5, 7.906, 1.519], [1.58, 3.888, 1.519], [7.111, 8.013, 1.519], [4.309, 0.045, 1.519], [4.382, 11.857, 1.519], [4.339, 10.824, 3.038], [4.352, 1.078, 3.038], [2.982, 4.062, 3.038], [5.709, 7.839, 3.038], [2.729, 9.947, 3.038], [5.962, 1.955, 3.038], [5.926, 9.839, 3.038], [2.766, 2.062, 3.038], [2.847, 5.996, 3.038], [5.844, 5.906, 3.038], [5.802, 4.873, 4.557], [2.89, 7.029, 4.557], [7.328, 10.013, 4.557], [1.364, 1.888, 4.557], [4.192, 3.996, 4.557], [4.5, 7.906, 4.557], [1.58, 3.888, 4.557], [7.111, 8.013, 4.557], [4.309, 0.045, 4.557], [4.382, 11.857, 4.557], [4.352, 10.827, 6.078], [4.339, 1.075, 6.078], [2.983, 4.078, 6.099], [5.708, 7.824, 6.1], [2.741, 9.954, 6.055], [5.95, 1.948, 6.054], [5.938, 9.84, 6.073], [2.752, 2.062, 6.073], [2.864, 6.007, 6.086], [5.827, 5.895, 6.086], [1.356, 1.874, 7.536], [7.335, 10.027, 7.537], [2.932, 7.048, 7.61], [5.76, 4.854, 7.61], [1.552, 3.894, 7.612], [7.139, 8.008, 7.612], [4.53, 7.955, 7.64], [4.161, 3.946, 7.639], [4.402, 11.823, 7.619], [4.289, 0.079, 7.618], [5.961, 1.952, 9.032], [2.729, 9.951, 9.032], [5.783, 5.94, 9.082], [2.907, 5.961, 9.082], [4.375, 10.706, 9.11], [4.315, 1.196, 9.109], [6.007, 9.818, 9.096], [2.682, 2.084, 9.096], [5.808, 7.833, 9.195], [2.885, 4.068, 9.191], [1.321, 1.706, 10.483], [7.369, 10.196, 10.484], [4.426, 8.344, 10.631], [4.261, 3.558, 10.63], [4.329, 0.196, 10.631], [4.359, 11.708, 10.631], [5.521, 5.102, 10.731], [3.164, 6.801, 10.731], [1.477, 4.275, 10.855], [7.209, 7.63, 10.848], [4.309, 3.07, 12.43], [4.374, 8.836, 12.428], [1.439, 5.948, 12.511], [7.23, 11.915, 12.532], [4.338, 11.896, 12.533], [7.23, 8.815, 12.523], [1.456, 3.089, 12.524], [4.343, 5.949, 12.718], [5.797, 1.518, 13.231], [2.887, 10.387, 13.229], [5.789, 10.387, 13.232], [2.896, 1.518, 13.237], [5.788, 4.46, 13.317], [2.896, 7.44, 13.313], [2.902, 4.483, 13.343], [5.782, 7.416, 13.338], [4.348, 1.495, 14.135], [4.337, 10.41, 14.132], [7.242, 10.408, 14.134], [1.442, 1.498, 14.138], [1.438, 4.464, 14.21], [7.246, 7.437, 14.206], [4.348, 4.451, 14.218], [4.336, 7.45, 14.212], [2.88, 11.904, 15.035], [5.784, 11.904, 15.036], [5.804, 2.965, 15.048], [2.88, 8.939, 15.043], [2.892, 2.968, 15.048], [5.792, 8.934, 15.041], [5.8, 5.947, 15.085], [2.884, 5.954, 15.084], [1.445, 1.49, 15.897], [4.349, 1.486, 15.897], [4.346, 4.452, 15.939], [4.337, 7.446, 15.934], [4.335, 10.421, 15.891], [1.44, 4.454, 15.932], [7.245, 7.447, 15.928], [7.239, 10.417, 15.891], [2.897, 1.484, 16.851], [5.802, 1.485, 16.849], [5.798, 4.455, 16.878], [5.792, 7.445, 16.867], [5.787, 10.422, 16.843], [2.892, 4.455, 16.875], [2.886, 7.447, 16.875], [2.883, 10.422, 16.841], [1.443, 2.964, 17.545], [4.347, 2.963, 17.539], [4.343, 5.95, 17.55], [4.337, 8.94, 17.525], [4.332, 11.904, 17.524], [1.439, 5.95, 17.539], [7.24, 8.94, 17.533], [7.236, 11.905, 17.523], [2.899, 1.488, 19.188], [5.802, 1.488, 19.187], [5.797, 4.452, 19.186], [5.792, 7.442, 19.162], [5.787, 10.429, 19.172], [2.894, 4.452, 19.179], [2.887, 7.443, 19.173], [2.884, 10.428, 19.166], [1.444, 2.97, 19.87], [4.347, 2.97, 19.868], [4.342, 5.947, 19.844], [4.336, 8.938, 19.833], [4.333, 11.908, 19.862], [1.44, 5.945, 19.837], [7.242, 8.937, 19.836], [7.237, 11.908, 19.861], [2.895, 2.975, 20.821], [5.799, 2.971, 20.82], [5.798, 5.946, 20.778], [5.788, 8.94, 20.773], [5.786, 11.906, 20.815], [2.89, 5.945, 20.784], [2.886, 8.938, 20.779], [2.881, 11.902, 20.815]]}}, {"contact_face": "(010)", "contact_strains_percent": [0.2, -3.9], "area_angstrom2": 69.1, "formula": "B64Ga60O90V48", "electron_barrier_eV": 0.46, "hole_barrier_eV": 3.72, "interface_energy_J_per_m2": 2.33, "k_mesh": [6, 2, 1], "largest_force_eV_per_angstrom": 0.098, "relaxation_settled": true, "thickest_mixed_layer_angstrom": 0.0, "contact_atoms": 112, "contact_atoms_over_3.6_angstrom_from_the_semiconductors": 80, "structure_from_the_learned_potential": {"lattice_angstrom": [[5.808, 0.0, 0.0], [2.884, 11.902, 0.0], [-1.457, -1.486, 36.769]], "species": ["V", "V", "V", "V", "V", "V", "V", "V", "B", "B", "B", "B", "B", "B", "B", "B", "B", "B", "B", "B", "B", "B", "B", "B", "V", "V", "V", "V", "V", "V", "V", "V", "O", "O", "Ga", "Ga", "O", "O", "O", "O", "Ga", "Ga", "Ga", "Ga", "O", "O", "Ga", "Ga", "O", "O", "O", "O", "O", "O", "O", "O", "O", "O", "Ga", "Ga", "Ga", "Ga", "Ga", "Ga", "Ga", "Ga", "O", "O", "O", "O", "O", "O", "Ga", "Ga", "Ga", "Ga", "O", "O", "O", "O", "O", "O", "Ga", "Ga", "Ga", "Ga", "O", "O", "O", "O", "O", "O", "Ga", "Ga", "Ga", "Ga", "O", "O", "O", "O", "O", "O", "Ga", "Ga", "Ga", "Ga", "O", "O", "O", "O", "O", "O", "Ga", "Ga", "Ga", "Ga", "O", "O", "O", "O", "O", "O", "Ga", "Ga", "Ga", "Ga", "O", "O", "O", "O", "O", "O", "Ga", "Ga", "Ga", "Ga", "O", "O", "O", "O", "O", "O", "Ga", "Ga", "Ga", "Ga", "O", "O", "O", "O", "O", "O", "Ga", "Ga", "Ga", "Ga", "O", "O", "O", "O", "O", "O", "O", "O", "O", "O", "Ga", "Ga", "O", "O", "Ga", "Ga", "Ga", "Ga", "O", "O", "O", "O", "Ga", "Ga", "O", "O", "V", "V", "V", "V", "V", "V", "V", "V", "B", "B", "B", "B", "B", "B", "B", "B", "B", "B", "B", "B", "B", "B", "B", "B", "V", "V", "V", "V", "V", "V", "V", "V", "B", "B", "B", "B", "B", "B", "B", "B", "B", "B", "B", "B", "B", "B", "B", "B", "V", "V", "V", "V", "V", "V", "V", "V", "V", "V", "V", "V", "V", "V", "V", "V", "B", "B", "B", "B", "B", "B", "B", "B", "B", "B", "B", "B", "B", "B", "B", "B"], "cartesian_positions_angstrom": [[7.245, 7.447, -15.097], [1.439, 4.449, -15.098], [4.34, 7.443, -15.095], [4.345, 4.453, -15.096], [4.336, 10.419, -15.046], [4.348, 1.48, -15.048], [7.241, 10.416, -15.041], [1.444, 1.483, -15.043], [5.824, 5.943, -14.245], [2.86, 5.952, -14.244], [2.894, 2.968, -14.18], [5.792, 8.93, -14.177], [5.785, 11.9, -14.16], [5.792, 2.964, -14.169], [2.892, 8.934, -14.167], [8.689, 11.9, -14.155], [5.777, 7.415, -13.355], [2.911, 4.481, -13.354], [5.779, 4.469, -13.346], [2.904, 7.427, -13.346], [2.9, 10.398, -13.234], [2.903, 1.501, -13.236], [5.783, 10.396, -13.235], [5.787, 1.499, -13.235], [4.343, 5.95, -12.76], [1.447, 3.095, -12.542], [7.239, 8.805, -12.539], [4.339, 11.885, -12.508], [4.347, 0.01, -12.508], [7.246, 5.943, -12.51], [4.314, 3.076, -12.435], [4.371, 8.818, -12.434], [1.478, 4.31, -10.912], [7.205, 7.598, -10.903], [3.152, 6.823, -10.752], [5.528, 5.076, -10.75], [4.354, 11.705, -10.654], [4.328, 0.196, -10.652], [4.403, 8.335, -10.639], [4.285, 3.559, -10.64], [7.359, 10.167, -10.488], [1.33, 1.734, -10.49], [5.779, 7.831, -9.149], [2.911, 4.068, -9.144], [5.995, 9.819, -9.121], [2.694, 2.083, -9.12], [4.368, 10.716, -9.106], [4.322, 1.185, -9.107], [2.93, 5.971, -9.116], [5.761, 5.927, -9.115], [2.719, 9.968, -9.045], [5.971, 1.934, -9.046], [4.286, 0.078, -7.621], [4.521, 7.962, -7.643], [4.408, 11.823, -7.622], [4.169, 3.939, -7.64], [7.136, 8.007, -7.651], [1.554, 3.893, -7.65], [2.925, 7.048, -7.618], [5.765, 4.853, -7.617], [7.331, 10.031, -7.529], [1.359, 1.869, -7.53], [4.351, 10.822, -6.066], [4.339, 1.079, -6.066], [2.985, 4.08, -6.068], [5.705, 7.821, -6.07], [2.744, 9.936, -6.07], [5.946, 1.966, -6.07], [5.937, 9.831, -6.097], [2.753, 2.069, -6.096], [2.862, 6.009, -6.103], [5.834, 5.893, -6.103], [5.802, 4.873, -4.557], [2.89, 7.029, -4.557], [7.328, 10.013, -4.557], [1.364, 1.888, -4.557], [4.192, 3.996, -4.557], [4.5, 7.906, -4.557], [1.58, 3.888, -4.557], [7.111, 8.013, -4.557], [4.309, 0.045, -4.557], [4.382, 11.857, -4.557], [4.339, 10.824, -3.038], [4.352, 1.078, -3.038], [2.982, 4.062, -3.038], [5.709, 7.839, -3.038], [2.729, 9.947, -3.038], [5.962, 1.955, -3.038], [5.926, 9.839, -3.038], [2.766, 2.062, -3.038], [2.847, 5.996, -3.038], [5.844, 5.906, -3.038], [5.802, 4.873, -1.519], [2.89, 7.029, -1.519], [7.328, 10.013, -1.519], [1.364, 1.888, -1.519], [4.192, 3.996, -1.519], [4.5, 7.906, -1.519], [1.58, 3.888, -1.519], [7.111, 8.013, -1.519], [4.309, 0.045, -1.519], [4.382, 11.857, -1.519], [4.339, 10.824, 0.0], [4.352, 1.078, 0.0], [2.982, 4.062, 0.0], [5.709, 7.839, 0.0], [2.729, 9.947, 0.0], [5.962, 1.955, 0.0], [5.926, 9.839, 0.0], [2.766, 2.062, 0.0], [2.847, 5.996, 0.0], [5.844, 5.906, 0.0], [5.802, 4.873, 1.519], [2.89, 7.029, 1.519], [7.328, 10.013, 1.519], [1.364, 1.888, 1.519], [4.192, 3.996, 1.519], [4.5, 7.906, 1.519], [1.58, 3.888, 1.519], [7.111, 8.013, 1.519], [4.309, 0.045, 1.519], [4.382, 11.857, 1.519], [4.339, 10.824, 3.038], [4.352, 1.078, 3.038], [2.982, 4.062, 3.038], [5.709, 7.839, 3.038], [2.729, 9.947, 3.038], [5.962, 1.955, 3.038], [5.926, 9.839, 3.038], [2.766, 2.062, 3.038], [2.847, 5.996, 3.038], [5.844, 5.906, 3.038], [5.802, 4.873, 4.557], [2.89, 7.029, 4.557], [7.328, 10.013, 4.557], [1.364, 1.888, 4.557], [4.192, 3.996, 4.557], [4.5, 7.906, 4.557], [1.58, 3.888, 4.557], [7.111, 8.013, 4.557], [4.309, 0.045, 4.557], [4.382, 11.857, 4.557], [4.35, 10.823, 6.067], [4.34, 1.078, 6.067], [2.986, 4.081, 6.069], [5.705, 7.823, 6.071], [2.743, 9.937, 6.072], [5.947, 1.966, 6.069], [5.936, 9.832, 6.097], [2.755, 2.069, 6.097], [2.863, 6.01, 6.103], [5.837, 5.895, 6.101], [1.36, 1.872, 7.528], [7.33, 10.03, 7.532], [5.77, 4.858, 7.617], [2.926, 7.048, 7.619], [1.558, 3.898, 7.648], [7.137, 8.006, 7.654], [4.175, 3.942, 7.636], [4.522, 7.961, 7.643], [4.405, 11.825, 7.621], [4.287, 0.078, 7.622], [5.969, 1.937, 9.042], [2.719, 9.97, 9.049], [5.756, 5.93, 9.117], [2.927, 5.972, 9.118], [4.368, 10.72, 9.107], [4.321, 1.187, 9.105], [2.694, 2.084, 9.118], [5.994, 9.822, 9.123], [2.924, 4.068, 9.139], [5.78, 7.834, 9.153], [1.327, 1.737, 10.487], [7.36, 10.174, 10.491], [4.276, 3.568, 10.63], [4.4, 8.339, 10.638], [4.326, 0.204, 10.655], [4.356, 11.708, 10.656], [5.52, 5.079, 10.751], [3.147, 6.829, 10.75], [7.197, 7.594, 10.906], [1.472, 4.326, 10.928], [4.306, 3.078, 12.433], [4.362, 8.824, 12.433], [7.239, 5.946, 12.514], [4.339, 0.013, 12.51], [4.331, 11.886, 12.512], [7.232, 8.807, 12.539], [1.438, 3.099, 12.538], [4.336, 5.955, 12.76], [5.775, 10.397, 13.235], [5.778, 1.5, 13.233], [2.893, 1.502, 13.234], [2.89, 10.4, 13.237], [2.895, 7.431, 13.348], [5.769, 4.471, 13.348], [2.903, 4.484, 13.354], [5.768, 7.418, 13.356], [8.68, 11.901, 14.156], [2.884, 8.936, 14.17], [5.783, 2.965, 14.167], [5.776, 11.9, 14.161], [5.784, 8.932, 14.18], [2.885, 2.97, 14.177], [2.853, 5.955, 14.246], [5.816, 5.947, 14.246], [1.435, 1.482, 15.041], [7.232, 10.417, 15.044], [4.339, 1.48, 15.046], [4.326, 10.419, 15.049], [4.336, 4.455, 15.094], [4.331, 7.447, 15.097], [1.431, 4.452, 15.095], [7.236, 7.45, 15.099], [5.782, 8.935, 15.935], [2.876, 8.936, 15.934], [8.678, 11.899, 15.917], [5.775, 11.899, 15.918], [5.79, 2.963, 15.927], [2.885, 2.964, 15.93], [5.792, 5.952, 15.967], [2.876, 5.952, 15.968], [5.778, 10.417, 16.862], [2.874, 10.418, 16.86], [5.792, 1.48, 16.855], [2.888, 1.48, 16.857], [5.788, 4.455, 16.878], [2.883, 4.455, 16.88], [5.784, 7.447, 16.885], [2.878, 7.447, 16.885], [4.329, 8.937, 17.576], [7.233, 8.937, 17.576], [7.227, 11.898, 17.563], [4.323, 11.898, 17.562], [4.338, 2.963, 17.565], [1.434, 2.962, 17.565], [4.334, 5.954, 17.58], [7.238, 5.953, 17.583], [5.778, 10.416, 19.208], [2.874, 10.417, 19.208], [5.793, 1.475, 19.194], [2.889, 1.476, 19.194], [5.789, 4.459, 19.187], [2.884, 4.459, 19.19], [5.784, 7.45, 19.205], [2.88, 7.449, 19.205], [4.329, 8.932, 19.912], [7.233, 8.932, 19.915], [7.227, 11.896, 19.91], [4.323, 11.896, 19.909], [4.339, 2.964, 19.886], [1.433, 2.965, 19.885], [4.335, 5.956, 19.89], [7.237, 5.957, 19.892], [4.326, 10.414, 20.853], [7.23, 10.415, 20.854], [4.341, 1.476, 20.837], [1.436, 1.477, 20.835], [4.343, 4.46, 20.803], [1.426, 4.46, 20.803], [4.333, 7.448, 20.84], [7.236, 7.449, 20.842]]}, "structure_relaxed_in_r2scan": {"lattice_angstrom": [[5.808, 0.0, 0.0], [2.884, 11.902, 0.0], [-1.455, -1.486, 36.757]], "species": ["V", "V", "V", "V", "V", "V", "V", "V", "B", "B", "B", "B", "B", "B", "B", "B", "B", "B", "B", "B", "B", "B", "B", "B", "V", "V", "V", "V", "V", "V", "V", "V", "O", "O", "Ga", "Ga", "O", "O", "O", "O", "Ga", "Ga", "Ga", "Ga", "O", "O", "Ga", "Ga", "O", "O", "O", "O", "O", "O", "O", "O", "O", "O", "Ga", "Ga", "Ga", "Ga", "Ga", "Ga", "Ga", "Ga", "O", "O", "O", "O", "O", "O", "Ga", "Ga", "Ga", "Ga", "O", "O", "O", "O", "O", "O", "Ga", "Ga", "Ga", "Ga", "O", "O", "O", "O", "O", "O", "Ga", "Ga", "Ga", "Ga", "O", "O", "O", "O", "O", "O", "Ga", "Ga", "Ga", "Ga", "O", "O", "O", "O", "O", "O", "Ga", "Ga", "Ga", "Ga", "O", "O", "O", "O", "O", "O", "Ga", "Ga", "Ga", "Ga", "O", "O", "O", "O", "O", "O", "Ga", "Ga", "Ga", "Ga", "O", "O", "O", "O", "O", "O", "Ga", "Ga", "Ga", "Ga", "O", "O", "O", "O", "O", "O", "Ga", "Ga", "Ga", "Ga", "O", "O", "O", "O", "O", "O", "O", "O", "O", "O", "Ga", "Ga", "O", "O", "Ga", "Ga", "Ga", "Ga", "O", "O", "O", "O", "Ga", "Ga", "O", "O", "V", "V", "V", "V", "V", "V", "V", "V", "B", "B", "B", "B", "B", "B", "B", "B", "B", "B", "B", "B", "B", "B", "B", "B", "V", "V", "V", "V", "V", "V", "V", "V", "B", "B", "B", "B", "B", "B", "B", "B", "B", "B", "B", "B", "B", "B", "B", "B", "V", "V", "V", "V", "V", "V", "V", "V", "V", "V", "V", "V", "V", "V", "V", "V", "B", "B", "B", "B", "B", "B", "B", "B", "B", "B", "B", "B", "B", "B", "B", "B"], "cartesian_positions_angstrom": [[7.247, 7.45, -15.091], [1.44, 4.448, -15.094], [4.337, 7.436, -15.085], [4.349, 4.462, -15.09], [4.338, 10.42, -15.053], [4.349, 1.481, -15.057], [7.241, 10.418, -15.047], [1.447, 1.484, -15.051], [5.817, 5.941, -14.224], [2.869, 5.958, -14.224], [2.894, 2.974, -14.178], [5.793, 8.926, -14.175], [5.785, 11.902, -14.159], [5.796, 2.97, -14.165], [2.891, 8.931, -14.16], [8.69, 11.902, -14.16], [5.772, 7.417, -13.346], [2.915, 4.482, -13.349], [5.78, 4.468, -13.324], [2.906, 7.431, -13.322], [2.904, 10.4, -13.256], [2.91, 1.507, -13.263], [5.779, 10.394, -13.26], [5.783, 1.502, -13.26], [4.343, 5.949, -12.719], [1.451, 3.065, -12.551], [7.236, 8.836, -12.548], [4.336, 11.897, -12.526], [4.35, 0.008, -12.527], [7.248, 5.947, -12.516], [4.311, 3.069, -12.419], [4.379, 8.83, -12.415], [1.494, 4.291, -10.838], [7.194, 7.608, -10.834], [3.145, 6.815, -10.72], [5.543, 5.086, -10.72], [4.358, 11.709, -10.638], [4.332, 0.191, -10.638], [4.42, 8.342, -10.627], [4.269, 3.561, -10.629], [7.379, 10.174, -10.487], [1.311, 1.727, -10.488], [5.826, 7.827, -9.193], [2.866, 4.073, -9.193], [6.012, 9.819, -9.102], [2.679, 2.081, -9.104], [4.381, 10.71, -9.109], [4.31, 1.19, -9.109], [2.919, 5.966, -9.08], [5.771, 5.933, -9.079], [2.734, 9.955, -9.031], [5.957, 1.946, -9.031], [4.289, 0.078, -7.617], [4.54, 7.959, -7.641], [4.402, 11.824, -7.618], [4.151, 3.942, -7.641], [7.145, 8.007, -7.614], [1.546, 3.894, -7.614], [2.941, 7.053, -7.607], [5.75, 4.848, -7.606], [7.336, 10.028, -7.536], [1.354, 1.873, -7.536], [4.353, 10.827, -6.076], [4.338, 1.076, -6.076], [2.98, 4.078, -6.096], [5.711, 7.824, -6.096], [2.742, 9.954, -6.056], [5.949, 1.949, -6.056], [5.941, 9.84, -6.075], [2.75, 2.063, -6.075], [2.864, 6.008, -6.087], [5.828, 5.894, -6.087], [5.802, 4.873, -4.557], [2.89, 7.029, -4.557], [7.328, 10.013, -4.557], [1.364, 1.888, -4.557], [4.192, 3.996, -4.557], [4.5, 7.906, -4.557], [1.58, 3.888, -4.557], [7.111, 8.013, -4.557], [4.309, 0.045, -4.557], [4.382, 11.857, -4.557], [4.339, 10.824, -3.038], [4.352, 1.078, -3.038], [2.982, 4.062, -3.038], [5.709, 7.839, -3.038], [2.729, 9.947, -3.038], [5.962, 1.955, -3.038], [5.926, 9.839, -3.038], [2.766, 2.062, -3.038], [2.847, 5.996, -3.038], [5.844, 5.906, -3.038], [5.802, 4.873, -1.519], [2.89, 7.029, -1.519], [7.328, 10.013, -1.519], [1.364, 1.888, -1.519], [4.192, 3.996, -1.519], [4.5, 7.906, -1.519], [1.58, 3.888, -1.519], [7.111, 8.013, -1.519], [4.309, 0.045, -1.519], [4.382, 11.857, -1.519], [4.339, 10.824, 0.0], [4.352, 1.078, 0.0], [2.982, 4.062, 0.0], [5.709, 7.839, 0.0], [2.729, 9.947, 0.0], [5.962, 1.955, 0.0], [5.926, 9.839, 0.0], [2.766, 2.062, 0.0], [2.847, 5.996, 0.0], [5.844, 5.906, 0.0], [5.802, 4.873, 1.519], [2.89, 7.029, 1.519], [7.328, 10.013, 1.519], [1.364, 1.888, 1.519], [4.192, 3.996, 1.519], [4.5, 7.906, 1.519], [1.58, 3.888, 1.519], [7.111, 8.013, 1.519], [4.309, 0.045, 1.519], [4.382, 11.857, 1.519], [4.339, 10.824, 3.038], [4.352, 1.078, 3.038], [2.982, 4.062, 3.038], [5.709, 7.839, 3.038], [2.729, 9.947, 3.038], [5.962, 1.955, 3.038], [5.926, 9.839, 3.038], [2.766, 2.062, 3.038], [2.847, 5.996, 3.038], [5.844, 5.906, 3.038], [5.802, 4.873, 4.557], [2.89, 7.029, 4.557], [7.328, 10.013, 4.557], [1.364, 1.888, 4.557], [4.192, 3.996, 4.557], [4.5, 7.906, 4.557], [1.58, 3.888, 4.557], [7.111, 8.013, 4.557], [4.309, 0.045, 4.557], [4.382, 11.857, 4.557], [4.352, 10.827, 6.076], [4.337, 1.076, 6.076], [2.979, 4.078, 6.095], [5.71, 7.825, 6.096], [2.741, 9.954, 6.057], [5.948, 1.949, 6.055], [5.94, 9.84, 6.076], [2.749, 2.062, 6.076], [2.862, 6.008, 6.087], [5.826, 5.895, 6.087], [1.352, 1.874, 7.537], [7.334, 10.028, 7.537], [5.748, 4.85, 7.607], [2.938, 7.053, 7.607], [1.544, 3.895, 7.614], [7.142, 8.008, 7.615], [4.149, 3.944, 7.641], [4.537, 7.96, 7.641], [4.401, 11.824, 7.618], [4.286, 0.078, 7.617], [5.953, 1.946, 9.031], [2.731, 9.955, 9.033], [5.768, 5.935, 9.08], [2.915, 5.967, 9.08], [4.377, 10.712, 9.11], [4.307, 1.19, 9.109], [2.675, 2.081, 9.103], [6.008, 9.82, 9.104], [2.861, 4.074, 9.193], [5.821, 7.829, 9.194], [1.308, 1.728, 10.488], [7.376, 10.175, 10.489], [4.264, 3.56, 10.628], [4.415, 8.341, 10.63], [4.327, 0.193, 10.639], [4.353, 11.71, 10.639], [5.538, 5.087, 10.722], [3.141, 6.816, 10.721], [7.189, 7.61, 10.838], [1.49, 4.294, 10.837], [4.303, 3.071, 12.417], [4.371, 8.832, 12.42], [7.243, 5.953, 12.518], [4.346, 0.005, 12.527], [4.332, 11.894, 12.528], [7.232, 8.836, 12.552], [1.446, 3.066, 12.549], [4.339, 5.952, 12.721], [5.772, 10.394, 13.264], [5.778, 1.502, 13.258], [2.904, 1.508, 13.262], [2.899, 10.399, 13.262], [2.902, 7.433, 13.325], [5.776, 4.471, 13.324], [2.91, 4.484, 13.348], [5.767, 7.419, 13.35], [8.684, 11.902, 14.162], [2.886, 8.931, 14.167], [5.791, 2.97, 14.161], [5.781, 11.901, 14.16], [5.788, 8.927, 14.18], [2.889, 2.975, 14.177], [2.865, 5.961, 14.225], [5.813, 5.943, 14.226], [1.441, 1.483, 15.049], [7.235, 10.417, 15.053], [4.344, 1.481, 15.054], [4.333, 10.42, 15.058], [4.345, 4.466, 15.086], [4.333, 7.439, 15.091], [1.434, 4.451, 15.093], [7.242, 7.453, 15.095], [5.785, 8.934, 15.934], [2.881, 8.932, 15.93], [8.684, 11.901, 15.917], [5.78, 11.901, 15.916], [5.795, 2.97, 15.924], [2.893, 2.969, 15.929], [5.797, 5.949, 15.954], [2.879, 5.955, 15.954], [5.783, 10.418, 16.866], [2.878, 10.417, 16.865], [5.798, 1.485, 16.858], [2.893, 1.483, 16.86], [5.795, 4.456, 16.88], [2.885, 4.458, 16.876], [5.791, 7.446, 16.879], [2.882, 7.447, 16.883], [4.333, 8.932, 17.568], [7.237, 8.934, 17.574], [7.232, 11.905, 17.552], [4.327, 11.899, 17.55], [4.343, 2.968, 17.559], [1.439, 2.965, 17.565], [4.339, 5.954, 17.57], [7.243, 5.954, 17.567], [5.783, 10.418, 19.209], [2.879, 10.413, 19.206], [5.798, 1.481, 19.185], [2.894, 1.484, 19.191], [5.792, 4.461, 19.192], [2.888, 4.462, 19.189], [5.788, 7.45, 19.194], [2.884, 7.448, 19.2], [4.334, 8.932, 19.899], [7.237, 8.931, 19.901], [7.233, 11.901, 19.894], [4.328, 11.899, 19.893], [4.346, 2.968, 19.876], [1.436, 2.97, 19.88], [4.342, 5.957, 19.883], [7.24, 5.959, 19.88], [4.33, 10.416, 20.843], [7.235, 10.417, 20.842], [4.346, 1.483, 20.83], [1.442, 1.482, 20.825], [4.348, 4.461, 20.805], [1.43, 4.466, 20.805], [4.334, 7.446, 20.83], [7.24, 7.446, 20.835]]}}], "notes_on_the_results": {"notes": ["the search could add or remove atoms at the chemical potentials given, as if from a reservoir, and the interface energy includes what that gained; had the two crystals been their only source, with pure elements left over, the same cells would give 2.95 J/m², or less if those elements reacted in turn", "the valence edge is the highest level on the k-mesh, without spin–orbit coupling, so the gap and the hole barrier may be a little over this method's converged values"]}, "run_times": ["structure search with the learned potential PET-MAD, 2 runs (262 atoms): 1,734 to 2,081 s each on 16 vCPUs (AMD EPYC).", "r²SCAN relaxation, 2 runs (262 atoms): 455 to 992 s each on 16 vCPUs (Intel Xeon).", "r²SCAN single point (262 atoms): 4,136 s on 16 vCPUs (Intel Xeon).", "r²SCAN single point (262 atoms): 382 s on 16 vCPUs (Intel Xeon)."]}